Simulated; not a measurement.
{"formula": "MgHg2S3", "space_group": "Imm2", "property": "lattice thermal conductivity", "of": {"temperature_K": 300}, "method": {"name": "the phonons' Boltzmann equation with three-phonon, four-phonon and isotope scattering, and wave-like tunnelling between branches, on forces from r²SCAN+rVV10", "program": "The DFT code, phono3py 4.13 and FourPhonon 1.3, with our own scripts for the force constants", "known_error": "In our test of r²SCAN near 300 K on 7 crystals with such strongly damped phonons, it was typically a factor of 1.4 from the measured value, and mostly too low."}, "notes": ["Mg and Hg are ordered here on sites with like surroundings, over which a real sample may mix them at random. The conductivity is the ordered model's. Scattering by disorder is left out, so the disordered alloy's may be several times lower, above all where it mixes unlike masses.", "The conductivity is a mean over directions, for the perfect lattice as it is at 0 K, whether or not that survives to this temperature.", "The force constants were fitted to the forces in 244 randomly displaced supercells, with Born charges found by perturbation theory with r²SCAN.", "The strongest bonds set the cubic forces' share, which says little of a loosely held atom.", "The carriers' medians are weighted by the heat that each mode carries, and that of the free path needn't be the product of the other two. These medians follow whichever modes still carry the heat, so more scattering can raise them.", "The carriers' speed along a direction is only its part that way, and the figures that name no direction are of the mean.", "Branches are counted from the lowest at each wavevector.", "The phonons' mesh has 2,210 wavevectors, and a listed mode's share of the heat is that of all its equivalent wavevectors together. The modes nearest Γ also stand for the longer waves that the mesh misses, so their shares, and those of the lowest frequencies, depend on the mesh. The four-phonon rates are sampled at random, so the lifetime and share of a mode that is scattered mostly that way can be far off.", "Tunnelling between branches is in the conductivity, and is left out of the shares of the heat and of the medians.", "The grains' walls are taken to scatter every phonon. The values by axis within one grain have the bulk crystal's tunnelling.", "Wavevectors q are in the reciprocal axes of the conventional cell.", "The values leave out spin–orbit coupling.", "The remaining notes are on the crystal's structure and ground state.", "Without spin–orbit coupling, a narrow gap in r²SCAN+rVV10 of a compound of Sb, Te, Hg or Tl can be too wide as well as too narrow."], "caution": "Some of these results are doubtful; see the notes after them.", "structure": {"cell": {"a": 4.125, "b": 12.313, "c": 5.781}, "sites": [["Mg", "2a", 0, 0, 0], ["Hg", "4d", 0, 0.3348, 0.0057], ["S", "2b", 0, 0.5, 0.2739], ["S", "4d", 0, 0.161, 0.2455]], "relaxed_in": "r²SCAN+rVV10", "starting_structure": "a calculated one from the Alexandria database"}, "values": {"conductivity_W_per_m_K": 0.93, "conductivity_by_axis_W_per_m_K": {"a": 1.6, "b": 0.48, "c": 0.67}, "isotopically_pure_conductivity_W_per_m_K": 0.94, "conductivity_in_100_nm_grains_W_per_m_K": 0.8, "conductivity_by_axis_within_one_100_nm_grain_W_per_m_K": {"a": 1.5, "b": 0.41, "c": 0.51}, "frequency_below_which_heat_is_carried_in_100_nm_grains_cm-1": {"50%": 88, "90%": 167}, "percent_of_heat_by_the_lowest_three_branches_in_100_nm_grains": 24, "lattice_thermal_diffusivity_mm2_per_s": 0.6, "isochoric_heat_capacity_MJ_per_m3_K": 1.55, "heat_carriers": {"median_free_path_nm": 7.1, "median_speed_km_per_s": 2.0, "median_lifetime_ps": 2.1, "percent_of_heat_capacity_that_carries_half_the_heat": 1.6}, "heat_carriers_along_the_best_direction": {"median_speed_km_per_s": 2.9, "median_lifetime_ps": 2.0, "percent_of_heat_capacity_that_carries_half_the_heat": 1.4}, "heat_carriers_along_the_worst_direction": {"median_speed_km_per_s": 1.1, "median_lifetime_ps": 6.1, "percent_of_heat_capacity_that_carries_half_the_heat": 0.21}, "frequency_below_which_heat_is_carried_cm-1": {"50%": 73, "90%": 153}, "percent_of_heat_by_frequency_cm-1": {"0 to 25": 32, "25 to 50": 11, "50 to 75": 8, "75 to 100": 15, "100 to 125": 16, "125 to 150": 9, "150 to 175": 3, "175 to 200": 2, "200 to 225": 1, "225 to 250": 2, "over 250": 4}, "percent_of_heat_by_branch": {"1": 13, "2": 14, "3": 5, "4": 9, "5": 3, "6": 5, "7 to 18": 51}, "modes_that_carry_the_most_heat": [{"branch": 2, "at": "q = (0, 0, 1/13)", "equivalent_wavevectors": 2, "frequency_cm-1": 8, "speed_km_per_s": 1.7, "lifetime_ps": 160, "percent_of_heat": 2.5}, {"branch": 4, "at": "q = (1/17, 0, 1/13)", "equivalent_wavevectors": 4, "frequency_cm-1": 25, "speed_km_per_s": 3.3, "lifetime_ps": 16, "percent_of_heat": 1.7}, {"branch": 1, "at": "q = (0, 1/5, 1/13)", "equivalent_wavevectors": 4, "frequency_cm-1": 9, "speed_km_per_s": 1.4, "lifetime_ps": 72, "percent_of_heat": 1.5}, {"branch": 1, "at": "q = (1/17, 0, 1/13)", "equivalent_wavevectors": 4, "frequency_cm-1": 9, "speed_km_per_s": 1.8, "lifetime_ps": 45, "percent_of_heat": 1.4}, {"branch": 2, "at": "q = (0, 1/5, 0)", "equivalent_wavevectors": 2, "frequency_cm-1": 11, "speed_km_per_s": 1.9, "lifetime_ps": 54, "percent_of_heat": 1.4}, {"branch": 2, "at": "q = (1/17, 0, 0)", "equivalent_wavevectors": 2, "frequency_cm-1": 10, "speed_km_per_s": 2.0, "lifetime_ps": 58, "percent_of_heat": 1.4}, {"branch": 2, "at": "q = (0, 1/5, 1/13)", "equivalent_wavevectors": 4, "frequency_cm-1": 10, "speed_km_per_s": 1.4, "lifetime_ps": 64, "percent_of_heat": 1.3}, {"branch": 3, "at": "q = (0, 1/5, 0)", "equivalent_wavevectors": 2, "frequency_cm-1": 20, "speed_km_per_s": 3.4, "lifetime_ps": 15, "percent_of_heat": 1.2}], "heat_capacity_weighted_anharmonic_linewidth_percent_of_frequency": 6.8, "that_linewidth_without_four_phonon_scattering_percent": 4.1, "cubic_forces_at_classical_thermal_displacements_percent_of_harmonic": 26, "four_phonon_percent_of_heat_carrying_phonons_scattering": 34, "tunnelling_percent_of_conductivity": 15}, "ground_state": {"method": "r²SCAN+rVV10", "program": "dft", "energy_above_hull_meV_per_atom": 54, "magnetic_order": "none"}, "notes_on_the_results": {"notes": ["The conductivity would be 79% higher without four-phonon scattering, and 1% lower in the relaxation-time approximation. The rise without four-phonon scattering is more than those collisions' share suggests, partly since it rests on modes with little other scattering, which are sampled coarsely.", "Our own correction for the longest sound waves, which phono3py's mesh samples poorly, gives 7% of the conductivity.", "Tunnelling isn't calculated again for the mean values without four-phonon scattering, with one isotope of each element and in grains, but is held at 0.14 W/(m K).", "By the fitted force constants, the lowest optical mode at Γ is 23 cm⁻¹, moving the atoms mostly along a, with 94% of its kinetic energy on Hg; and the lowest mode of the waves that double the cell, at q = (0, 1/2, 1/2), is 20 cm⁻¹, moving the atoms mostly along a, with 93% of its kinetic energy on Hg. Under 40 cm⁻¹ the fit can be off by tens of cm⁻¹, and can hide a weak instability.", "At 300 K its phonons are strongly damped. Heat then also shifts their frequencies, which is left out, and can change the value by a third or more.", "The fitted force constants give no imaginary phonon.", "Its harmonic spectrum, by frozen waves, leaves it unsettled whether any mode is imaginary."]}, "run_times": {"this_property": ["Drawing of randomly displaced supercells: 1 s on 4 vCPUs (AMD EPYC).", "r²SCAN+rVV10 single point, 86 runs: from 7 s (30 atoms, 12 k-points) to 26 s (30 atoms, 32 k-points) on 16 vCPUs, summing to 15 min.", "r²SCAN+rVV10 single point, 162 runs: from 10 s (18 atoms, 18 k-points) to 43 s (24 atoms, 12 k-points) on 4 vCPUs (AMD EPYC), summing to 53 min.", "r²SCAN DFPT permittivity and Born charges with their ground state (6 atoms, 144 k-points, 972-point k-mesh for the density and further k-points of its own for the field's response): 2.5 min on 4 vCPUs (Intel Xeon 6975P-C).", "phono3py and FourPhonon, phonon Boltzmann transport with three-phonon scattering and randomly sampled four-phonon processes, after a fit of force constants to given forces (6 atoms, 2,210 three-phonon q-points): 5.0 min on 16 vCPUs (Intel Xeon).", "Together these used 8.9 vCPU-hours."]}}